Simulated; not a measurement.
{"formula": "GaAl3As4", "space_group": "P-43m", "property": "relaxed structure and formation energy", "method": {"name": "r²SCAN", "program": "dft", "known_error": "On compounds other than oxides and halides in our tests, it missed measured formation enthalpies by 0.06 eV per atom and volumes by 1.6% on average. Its competing phases and elements may have used one too. Put on one zero, their energies agreed within 0.13 meV per atom in nine of ten, but about one magnetic run in fifty ended in another state."}, "notes": ["A learned potential took the relaxation's first steps, and DFT finished it. No distortion of lower symmetry was looked for, except any that an order of spins or orbitals brings, so the crystal may be unstable against one.", "The hull is built from a list of measured and predicted phases of these elements, in the same method. Most of those were relaxed by a learned potential and then loosely by DFT, which in a few left the potential's cell as it was.", "Our list of phases has no other structure of this formula, so none was compared.", "The gap in r²SCAN is typically 20 to 30% too narrow, by our tests."], "structure": {"cell": {"a": 5.677}, "sites": [["Ga", "1a", 0, 0, 0], ["Al", "3c", 0, 0.5, 0.5], ["As", "4e", 0.2504, 0.2504, 0.2504]], "relaxed_in": "r²SCAN", "before_relaxation": {"source": "an ordered model of a disordered alloy, made by putting other elements into a structure from the Materials Project or the Crystallography Open Database and relaxing it with the learned potential PET-OMat", "space_group": "P-43m", "cell": {"a": 5.739}, "sites": [["Ga", "1a", 0, 0, 0], ["Al", "3c", 0, 0.5, 0.5], ["As", "4e", 0.2509, 0.2509, 0.2509]]}}, "values": {"formation_energy_eV_per_atom": -0.58, "energy_above_hull_meV_per_atom": 3, "cohesive_energy_eV_per_atom": 3.72, "band_gap_eV": 1.52, "gap_is_direct": false, "least_direct_gap_eV": 1.69, "density_g_per_cm3": 4.09, "volume_Å3_per_atom": 22.86, "magnetic_order": "none", "dimensions_of_bonding": 3, "is_polar": false, "nearest_neighbours_Å": {"Al–As": 2.46, "Ga–As": 2.46}, "neighbours": {"Ga": "4 As at 2.46 Å [GaAs₄ tetrahedron]", "Al": "4 As at 2.46 Å [AlAs₄ tetrahedron]", "As": "3 Al at 2.46 Å and 1 Ga at 2.46 Å"}, "lowest_mixture_of_other_formulas": [{"formula": "AlAs", "space_group": "F-43m", "share_of_atoms": 0.75, "formation_energy_eV_per_atom": -0.626, "structure_is_from": "the Materials Project"}, {"formula": "GaAs", "space_group": "F-43m", "share_of_atoms": 0.25, "formation_energy_eV_per_atom": -0.454, "structure_is_from": "the Materials Project"}], "energy_above_that_mixture_meV_per_atom": 3}, "measured": ["Measured on Ga0.25Al0.75As (alloy, F-43m): band gap 2.0 eV (300 K, indirect, Schottky barrier photoresponse).", "Measured on Ga0.25Al0.75As (alloy, F-43m): smallest direct gap 2.42 eV (300 K, Schottky barrier photoresponse)."], "notes_on_the_results": {"notes": ["Through its 4 As, Ga shares corners with 12 Al. Through its 4 As, Al shares corners with 4 Ga and 8 Al (Al–As–Al 110°).", "The formation energy is relative to α-Ga, fcc Al and black As (not its usual form).", "No moments survive from a start with parallel spins.", "The band gap is indirect, from Γ to R. The least direct gap lies at Γ."]}, "run_times": {"relaxation_and_ground_state": ["The learned potential PET-MAD, first guess at the structure, which DFT may not use (8 atoms): 11 s on 4 vCPUs (AMD EPYC).", "r²SCAN single point, 2 runs (8 atoms): 5 s (256 k-points) and 8 s (54 k-points, spin-polarised) on 4 vCPUs (AMD EPYC).", "r²SCAN relaxation (8 atoms, 54 k-points, 4 steps): 8 s on 4 vCPUs (AMD EPYC).", "r²SCAN single point with band energies, 4 runs (8 atoms, 54 k-points): from 4 s (bands at 11 k-points) to 8 s (bands at 28 k-points) on 4 vCPUs (AMD EPYC), summing to 24 s.", "Together these used 3.7 vCPU-minutes."]}}